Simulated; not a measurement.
{"formula": "FeIr5", "space_group": "P2/m", "property": "magnetic moments under pressure", "method": {"name": "r²SCAN, from cells of slightly less and more volume with the shape and atoms relaxed, at 0 K", "program": "dft", "known_error": "In our tests of r²SCAN on three strongly magnetic metals, the net moment's fall with pressure was within 12% of the measured one in two of them, but three times too small in YFe₂, and in 29 crystals whose d ln m/d ln V was 1 or more, another meta-GGA found no magnetic order in half, and typically differed by a factor of two in the rest."}, "notes": ["The values leave out spin–orbit coupling.", "The remaining notes are on the crystal's structure and ground state.", "r²SCAN puts the magnetic metals Cr, Fe and Co too low in energy beside many of their compounds, so one that has been made can seem unstable, most of all where that element is among its competing phases.", "r²SCAN can give a metal moments that are too large, or that the real one lacks, and can choose the wrong order."], "values": {"log_moment_slope_with_log_volume": 0.76, "hydrostatic_bulk_modulus_GPa": 329}, "structure": {"cell": {"a": 4.665, "b": 2.71, "c": 6.617, "beta": 90.54}, "sites": [["Fe", "1a", 0, 0, 0], ["Ir", "1e", 0.5, 0.5, 0], ["Ir", "2m", 0.3353, 0, 0.6701], ["Ir", "2n", 0.1638, 0.5, 0.3287]], "relaxed_in": "r²SCAN", "starting_structure": "a calculated one from the Alexandria database"}, "ground_state": {"method": "r²SCAN", "program": "dft", "energy_above_hull_meV_per_atom": 17, "magnetic_order": "antiferromagnetic"}, "notes_on_the_results": {"notes": ["With 2% less and more volume (steps of 0.02 in ln V), and the shape and atoms relaxed, in the same magnetic order, the pressure changes by +6.91 and −6.26 GPa, which is a bulk modulus of 329 GPa. Each 1% of volume changes a by 0.33%, b by 0.33% and c by 0.34%, and the angles too.", "The integral of the spin density's size, which is 0.65 μB per atom, changes by −1.58% when squeezed and by +1.48% when stretched, so d ln m/d ln V is 0.76."]}, "run_times": {"this_property": ["r²SCAN relaxation in a fixed cell, 7 runs (12 atoms, 520 k-points, spin-polarised): from 27 s (1 step) to 67 s (4 steps) on 16 vCPUs (AMD EPYC), summing to 5.8 min."]}}